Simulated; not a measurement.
{"film": "amorphous In–Zn oxide (In:Zn = 1:5)", "defect": "a proton", "series": "Protons in whole cells of amorphous In–Ga–Zn oxides, from film to film", "method": "Plane-wave PAW DFT in our DFT code, at the one k-point (¼, ¼, ¼) and at the film's own fixed lattice. r²SCAN found the structures, with the middle of a smooth cutoff at 330 eV in the searches and then at 540 eV. HSE06, DD-PBE0 and HISS are single points at those structures, at 510 eV. DD-PBE0 has 1/ε∞ = 0.253 of exact exchange, by the film's calculated ε∞, and HISS is a double range-separated hybrid. An even number of electrons was relaxed without spin, and then tested for a lower magnetic state in r²SCAN, but not in the hybrids. \"HSE06, relaxed\" has each structure converged again in HSE06. The search alone was at the k-point (½, ½, ½). A site is named by the metals about its O in the perfect film. The proton was relaxed from three starts on every O, and from more on the lower ones, with no anneal of the film. The hydride was relaxed in holes throughout the cell, and again about the lowest. A minimum or a hop wasn't kept if its atoms that move over 0.5 Å are 20 or more, and form a chain across the cell, and so join their own images. A glass can relax for good when it's disturbed. So at low or limiting minima the defect was undone and the film relaxed, and any gain of over 0.05 eV was added back there, and at each minimum that is nearer to that film than to the first. That test can miss a gain, so a low site may still owe some of its depth to one. It can also find a gain that a form hadn't taken, which puts that form too high. At −1, H was also searched throughout the cell as a hydroxyl beside two electrons that metals trap, mostly by drawing two metals together as the O between them made way. That search was at (¼, ¼, ¼), and passed over any form whose undoing left the glass itself lower. Each such form has its own correction for images. It had no hops, so how fast it arises is unknown. The table's energies are r²SCAN single points at 540 eV on the search's structures. An O's lowest minimum may also be one that the search for hops came upon, and the low sites were searched hardest. The cell's lowest were relaxed again at 540 eV. A linear fit of ours, of the hybrids' energies to interatomic distances, then picked any further minima of charge +1 that a hybrid might put under the lowest, and up to three of those were converged too. One was passed over if it lay in another relaxed film, or if its own or a neighbour's undoing showed a gain in r²SCAN, or by that fit one of over half its depth in a hybrid. No value is the fit's. A formation energy has the Fermi level at the same method's conduction edge, with the atoms at rest, counts O from ½O₂ and H from ½H₂, and has Kumagai and Oba's correction for a charge's images, as the mean over the cell's converged structures at that charge. The level is the Fermi level at which the lowest forms that were found at the two charges tie, wherever they lie in the cell. It's counted from that edge, so one in the gap is negative. Lengths, charges and harmonic wavenumbers are r²SCAN's. In, Ga and Zn count as bonded to O within 2.65, 2.35 and 2.5 Å, and to H within 2.45, 2.2 and 2.25. A bond to O is broken or made if it passes that by 0.15 Å on both sides.", "film's_making": "The film is modelled by 6 cubic, periodic and stoichiometric cells of 150 atoms, with no surface and no hydrogen of their own. A learned potential cooled each from a melt, at 30 K/ps from 1,900 to 700 K, at no pressure. Most compositions were cooled more slowly, but those like this one then tend to crystallise. 2 more of this film's cells were dropped for beginning to crystallise. r²SCAN relaxed the cells to zero pressure, though a cube keeps a shear stress of about 1 GPa, and aged them: it put a vacancy (neutral, and +2) or a proton at each O, or a hydride beside each metal atom, relaxed, undid that and relaxed again, and kept any form that was over 0.04 eV lower with no O–O or metal–metal bond. A wider search can still find lower ones. A sputtered or ALD film isn't made so, and its structure may differ.", "known_errors": "In six cells of different compositions, r²SCAN's search for the proton went on with more starts at every O and about 70% more hops, which lowered the lowest site in one, by 0.06 eV. An anneal by a learned potential, of 32 ps at up to 900 K, then led to a deeper site in two, by 0.12 and 0.18 eV (9 and 15% of the long-range barrier), or in all six, by up to 0.5, if changes that span the cell count. None of those cells was of lowered density. Some of a site's depth in a hybrid may be a gain of the film's that r²SCAN lacks. The remaining tests were of defects at single sites in such films. Forms in five compositions were relaxed again in cells eight times as large, in r²SCAN at the lower cutoff and with no new search. Some bare vacancies then gave their electrons to the band, and fell by 0.4 to 1.5 eV (30% of r²SCAN's gap or more), so the small cell can hold forms that a film wouldn't. They were all three neutral ones whose filled level lay within 0.3 eV of the conduction edge, three of 13 from there to 0.7, and seven of nine at +1 within 0.6, but none of 13 deeper forms. With electrons kept at the defect, 39 levels moved by 0.05 eV (root mean square; 4% of that gap), and 81 formation energies by 0.06, but 20 others, in which more than five atoms move over 0.5 Å, by 0.18 (15%). At the same structures, 16 r²SCAN levels differed in VASP by 0.04 eV, and 40 formation energies by 0.07 (root mean squares; 3 and 5% of the gap). From each method's conduction edge, 29 levels lay on average 0.57 eV higher in r²SCAN than in the RPA with G₀W₀'s edge, and 0.40 higher in HSE06 (19 and 14% of G₀W₀'s gap). DD-PBE0's and HISS's differed from the RPA's by 2 and 5% of it (root mean squares), though their gaps are 17% wider. Those tests were made before the hydroxyl was searched at −1. With about twice the starts its energy stayed within 0.05 eV at 17 of 24 sites, fell at six, by up to 0.3 eV (about 25% of r²SCAN's gap), and rose at one, by 0.4. A site then also starts from the whole cell's other minima, which lowered about one in eight, by a median of 0.3 eV and up to 1.2. Others may be missed by as much. In cells eight times as large, 20 forms with two electrons trapped beside one H were relaxed again too. Five of the nine whose filled level lay over r²SCAN's conduction edge or within 0.3 eV of it gave them to the band, but none of 11 deeper ones. With their electrons kept, their levels moved by 0.05 eV (root mean square; 3% of r²SCAN's gap). With the hydroxyl, 13 r²SCAN levels differed in VASP by 0.02 eV (2% of the gap), and 11 lay on average 0.57 eV over the RPA's, HSE06's 0.36 over, DD-PBE0's 0.04 under and HISS's 0.06 over (19, 12, 1 and 2% of G₀W₀'s gap). The correction for images puts its whole charge at the H, which by a model of two point charges lowers its level by about 0.02 eV.", "lab_check": "We found no measured thermodynamic level or formation energy of this defect in an amorphous film, so those and their trends with composition are unchecked. r²SCAN and HSE06 make H a shallow donor in crystalline ZnO, In₂O₃ and β-Ga₂O₃, as H or muonium is observed to be, while DD-PBE0 and HISS put its (+1/−1) level 0.3 eV under β-Ga₂O₃'s conduction edge. In dense amorphous InGaZnO₄ each method makes the lowest H⁺ stabler than the lowest H⁻ up to the conduction edge, in all eight cells, and in HSE06 no neutral atom was stable at any of 58 sites, as measured carriers and muons imply. A hydroxyl beside two trapped electrons, which was searched after that check, is stabler than the cell's lowest H⁺ at the edge in one of them in DD-PBE0 and HISS, and in none in r²SCAN or HSE06. With no bar set, H⁻'s filled level there (at the 50 or so sites where it stood out from the valence band) was on average 27% shallower in HSE06 than a measured state that grows with H but may be OH's, and 3 to 6% deeper in HISS and DD-PBE0. Five of hydrogen's harmonic wavenumbers in crystalline ZnO and In₂O₃ were 5.3% from measured ones in r²SCAN (root mean square, with the stretches' anharmonicity taken out), which just misses our bar of 5%. HSE06's gap of amorphous InGaZnO₄ is 21% under measured ones, and DD-PBE0's and HISS's are 8 to 9% over.", "cell": {"name": "cell 3", "atoms": "In12 Zn60 O78", "side_Å": 12.24, "film's_density_g/cm³": 5.92, "defects_per_cm³": "5e+20"}, "table_in_r²SCAN": {"columns": "the O and its metals; and at its lowest minimum, H's distances to that O and to the next in Å, the furthest move of an atom of the film in Å, and the energy. Energies are in eV, over the table's lowest.", "rows": ["72 InZn3 0.980 1.88 0.2 1.26", "73 InZn3 0.980 1.85 1.0 0.95", "74 InZn3 0.986 1.93 1.1 0.44", "75 InZn4 0.972 2.44 1.3 0.82", "76 InZn3 0.968 2.55 0.7 0.91", "77 Zn4 0.985 1.97 0.9 1.17", "78 InZn3 0.979 2.42 0.8 1.68", "79 In2Zn 0.971 2.31 0.2 0.55", "80 InZn3 0.977 1.88 0.8 1.43", "81 In3Zn 0.969 2.62 0.7 0.67", "82 Zn4 0.973 2.26 0.9 0.50", "83 In2Zn2 0.972 2.25 0.8 1.05", "84 Zn4 0.980 1.94 0.8 0.66", "85 Zn4 1.043 1.57 0.7 1.18", "86 InZn3 0.971 2.46 1.1 0.98", "87 Zn4 0.968 2.45 1.2 0.93", "88 InZn3 1.015 1.59 1.3 0.63", "89 In3Zn 1.005 1.67 0.8 0.79", "90 In2Zn2 0.974 2.18 1.0 1.06", "91 InZn3 0.982 1.92 0.8 0.77", "93 InZn3 0.983 1.78 0.3 1.34", "94 In2Zn 1.010 1.58 0.8 0.37", "95 Zn4 0.979 2.29 0.4 1.15", "96 Zn4 1.018 1.58 1.4 0.29", "97 InZn3 0.967 2.38 1.1 1.04", "98 InZn3 0.971 2.22 0.7 1.10", "99 Zn4 0.989 1.80 0.8 0.89", "100 InZn3 0.997 1.69 1.1 0.37", "101 Zn4 1.023 1.52 0.9 1.08", "102 In2Zn2 0.991 1.70 0.8 0.98", "103 In2Zn2 0.979 2.07 0.9 0.42", "104 Zn4 0.982 1.87 0.4 0.00", "105 InZn2 0.974 2.06 0.2 0.70", "106 In2Zn2 0.968 2.35 0.9 0.97", "107 In2Zn2 0.975 1.91 1.1 0.67", "108 Zn4 0.967 2.66 1.0 0.37", "109 Zn4 1.031 1.52 0.6 1.11", "110 InZn3 1.008 1.69 0.9 0.63", "111 InZn3 0.984 1.92 0.9 1.18", "112 Zn4 0.989 1.75 1.4 0.44", "113 InZn3 0.977 1.99 0.6 0.64", "114 InZn3 0.976 2.19 0.8 0.63", "115 InZn3 0.976 2.00 0.7 0.90", "116 InZn3 0.986 1.74 0.7 1.26", "117 InZn3 0.978 2.10 0.6 1.01", "118 Zn4 0.987 1.74 0.8 0.91", "119 Zn4 0.987 1.90 0.5 1.28", "120 InZn4 1.041 1.50 0.8 0.49", "121 In3Zn 1.040 1.49 0.3 0.55", "122 Zn4 0.970 2.24 0.9 0.88", "123 Zn4 0.992 1.72 1.3 0.22", "124 Zn4 0.989 1.73 1.4 0.95", "125 Zn4 1.002 1.66 1.0 0.29", "126 Zn4 1.011 1.63 1.0 0.04", "127 Zn4 1.033 1.52 1.3 0.22", "128 In2Zn2 0.978 1.94 0.8 0.72", "129 InZn3 0.976 2.27 0.4 0.39", "130 In2Zn2 0.972 2.36 0.9 0.39", "131 Zn4 0.990 1.88 1.0 0.57", "132 InZn2 0.993 1.76 1.3 0.49", "133 Zn4 0.968 2.27 0.8 0.63", "134 InZn4 1.045 1.54 0.9 0.95", "135 Zn4 0.995 1.70 0.8 0.68", "136 InZn3 0.977 2.15 0.8 0.36", "137 Zn4 1.010 1.60 1.0 0.39", "138 Zn4 0.968 2.69 0.9 0.67", "139 In2Zn2 0.974 1.99 1.1 1.24", "140 InZn3 0.966 2.64 0.7 0.89", "141 Zn4 0.973 2.04 1.0 1.40", "142 Zn4 0.976 1.82 1.0 0.31", "143 InZn3 0.980 2.05 1.0 0.33", "144 Zn4 0.973 2.14 0.7 1.37", "145 InZn3 0.980 2.07 1.2 0.69", "146 InZn3 1.051 1.47 0.7 1.09", "147 InZn3 0.973 2.01 0.6 1.04", "148 InZn3 0.987 1.80 1.2 1.25", "149 In2Zn2 1.024 1.52 0.9 0.33"], "mean_eV": 0.78, "standard_deviation_eV": 0.36, "mean_by_metals_eV": {"In3Zn": "0.67 at 3 sites", "Zn4": "0.71 at 29 sites", "InZn4": "0.75 at 3 sites", "In2Zn2": "0.78 at 10 sites", "InZn3": "0.90 at 28 sites"}}, "O_on_which_no_minimum_was_kept": {"Zn4": 1}, "cell's_gap_eV": {"r²SCAN": 0.87, "HSE06": 1.99, "DD-PBE0": 2.71, "HISS": 2.87, "HSE06, relaxed": 2.01}, "lowest_at_charge_+1": [{"site": "O 104 (Zn4)", "its_metals_in_the_perfect_film_(and_how_many_O_each_has)": "Zn at 1.93 Å (4 O), Zn at 1.94 Å (4 O), Zn at 1.97 Å (4 O), Zn at 2.49 Å (5 O)", "hydrogen_is": "a hydroxyl", "hydrogen": [{"nearest_O_Å": 0.982, "next_O_Å": 1.87, "between_those_O_Å": 2.83, "nearest_O's_metals": "Zn at 2.02 Å (4 O), Zn at 2.03 Å (4 O), Zn at 2.06 Å (4 O)", "Bader_charge_e": 0.59}], "H's_wavenumbers_cm⁻¹": [3390, 999, 922], "film's_change": {"furthest_move": "Zn by 0.38 Å"}, "atoms_within_3.5_Å_xyz": "H 0.00 0.00 0.00; O -0.36 0.77 0.49; O 0.17 -1.54 -1.05; Zn -1.20 1.71 -1.09; Zn -0.48 -2.23 0.71; Zn -2.16 0.29 1.29; Zn 0.44 -0.18 -2.53; Zn 0.92 2.12 1.38; O 0.30 1.69 -2.22; O -2.52 0.23 -1.44; O -2.42 -1.69 1.03; O 0.71 -2.13 2.28; Zn 2.12 -2.01 -1.32; Zn 3.33 0.43 0.45; O 2.46 1.10 2.06", "formation_energy_eV": {"r²SCAN": -1.29, "HSE06": -1.13, "DD-PBE0": -0.82, "HISS": -0.85, "HSE06, relaxed": -1.11}}, {"site": "O 126 (Zn4)", "its_metals_in_the_perfect_film_(and_how_many_O_each_has)": "Zn at 1.96 Å (4 O), Zn at 2.01 Å (4 O), Zn at 2.06 Å (4 O), Zn at 2.08 Å (5 O)", "hydrogen_is": "a hydroxyl", "hydrogen": [{"nearest_O_Å": 1.01, "next_O_Å": 1.63, "between_those_O_Å": 2.63, "nearest_O's_metals": "Zn at 1.95 Å (4 O), Zn at 2.07 Å (4 O), Zn at 2.17 Å (4 O)", "Bader_charge_e": 0.62}], "H's_wavenumbers_cm⁻¹": [2815, 1208, 993], "film's_change": {"furthest_move": "Zn by 1.01 Å", "move_over_0.5_Å": "6 Zn and 2 O", "bonds_broken": "6 Zn–O", "bonds_made": "4 Zn–O"}, "atoms_within_3.5_Å_xyz": "H 0.00 0.00 0.00; O 0.00 -0.63 -0.79; O -0.08 1.25 1.05; Zn -1.10 1.95 -0.46; Zn 1.01 -2.21 -0.24; Zn 0.24 0.35 -2.72; Zn -1.58 -1.88 -1.25; Zn -0.79 0.49 2.70; Zn 1.61 2.15 1.28; O -1.40 1.32 -2.52; O -2.37 -0.53 2.06; Zn -3.27 -0.22 0.36; O 2.90 1.82 -0.22; O -2.99 1.74 0.00", "formation_energy_eV": {"r²SCAN": -1.25, "HSE06": -1.14, "DD-PBE0": -0.84, "HISS": -0.92, "HSE06, relaxed": -1.13}, "notes": ["This site came from another search of the cell, and was added once this one had ended. No hop from it or form at −1 about it was tried here, so the long-range barrier and D hold only once it's in equilibrium with the other sites. The lowest way out of it that a search at a single site found was 0.75 eV high in r²SCAN."]}, {"site": "O 126 (Zn4)", "its_metals_in_the_perfect_film_(and_how_many_O_each_has)": "Zn at 1.96 Å (4 O), Zn at 2.01 Å (4 O), Zn at 2.06 Å (4 O), Zn at 2.08 Å (5 O)", "hydrogen_is": "a hydroxyl", "hydrogen": [{"nearest_O_Å": 0.971, "next_O_Å": 2.23, "between_those_O_Å": 3.05, "nearest_O's_metals": "Zn at 2.05 Å (4 O), Zn at 2.06 Å (4 O), Zn at 2.15 Å (5 O)", "Bader_charge_e": 0.58}], "H's_wavenumbers_cm⁻¹": [3643, 874, 733], "film's_change": {"furthest_move": "Zn by 1.25 Å", "move_over_0.5_Å": "5 Zn and 4 O", "bonds_broken": "6 Zn–O", "bonds_made": "5 Zn–O"}, "atoms_within_3.5_Å_xyz": "H 0.00 0.00 0.00; O 0.16 0.04 -0.96; O -1.64 0.04 1.50; O 0.31 2.17 0.91; Zn -0.28 2.14 -1.14; Zn 1.68 -1.28 -1.32; Zn -0.98 -1.43 -1.86; Zn -0.04 0.93 2.40; Zn -2.60 0.33 -0.21; O 1.53 -2.45 1.12; Zn -2.14 -1.82 1.35; O -2.51 -1.74 -0.74; O 0.29 -2.81 -1.49; O -2.22 2.24 -0.60", "formation_energy_eV": {"r²SCAN": -1.2, "HSE06": -0.99, "DD-PBE0": -0.68, "HISS": -0.67, "HSE06, relaxed": -0.97}}], "lowest_H⁻_at_charge_−1,_from_151_starts": [{"hydrogen_is": "H on metal", "hydrogen": [{"nearest_O_Å": 2.565, "its_metals": "Zn at 1.63 Å (3 O), Zn at 1.67 Å (3 O)", "Bader_charge_e": -0.41}], "H's_wavenumbers_cm⁻¹": [1598, 1204, 407], "film's_change": {"furthest_move": "O by 1.67 Å", "move_over_0.5_Å": "3 O and 6 Zn", "bonds_broken": "7 Zn–O", "bonds_made": "1 In–O and 7 Zn–O"}, "atoms_within_3.5_Å_xyz": "H 0.00 0.00 0.00; Zn -1.38 0.85 -0.16; Zn 1.25 1.04 -0.37; O 2.52 -0.47 -0.06; O -2.31 0.01 -1.65; Zn 1.84 -1.75 1.34; O -0.82 2.71 -0.65; O 1.95 1.89 1.31; O -2.59 1.07 1.32; O 1.20 -0.80 2.89; O 0.57 -3.11 0.71; Zn 1.01 1.20 2.84; Zn 0.24 -3.03 -1.14; O 1.12 -2.00 -2.46; O 1.96 2.27 -1.74", "formation_energy_eV": {"r²SCAN": 0.51, "HSE06": 0.23, "DD-PBE0": -0.1, "HISS": -0.33, "HSE06, relaxed": 0.2}}, {"hydrogen_is": "H on metal", "hydrogen": [{"nearest_O_Å": 2.851, "its_metals": "Zn at 1.69 Å (3 O), Zn at 1.70 Å (3 O)", "Bader_charge_e": -0.45}], "H's_wavenumbers_cm⁻¹": [1527, 979, 555], "film's_change": {"furthest_move": "O by 1.62 Å", "move_over_0.5_Å": "3 O and 1 Zn", "bonds_broken": "5 Zn–O", "bonds_made": "3 Zn–O"}, "atoms_within_3.5_Å_xyz": "H 0.00 0.00 0.00; Zn -1.52 -0.19 0.70; Zn 0.47 -0.87 -1.38; Zn -0.45 2.61 0.14; O -2.05 1.77 0.91; O 2.12 -1.83 -0.71; O -2.08 -2.06 0.38; Zn 0.22 -1.18 2.70; Zn 2.19 1.45 1.39; O -1.36 0.57 -2.59; O -1.36 -0.21 2.70; O 1.37 0.37 -2.68; O 2.00 -0.27 2.33; O 0.52 2.38 1.90; O -0.75 -2.28 -2.09; O 0.67 2.83 -1.38; O 3.21 1.04 -0.32", "formation_energy_eV": {"r²SCAN": 0.55, "HSE06": 0.3, "DD-PBE0": -0.03, "HISS": -0.21, "HSE06, relaxed": 0.27}}], "level_(+1/−1)_with_H⁻_alone_at_−1,_from_the_conduction_edge_eV": {"r²SCAN": 0.9, "HSE06": 0.69, "DD-PBE0": 0.37, "HISS": 0.29, "HSE06, relaxed": 0.66}, "methods_agree_on_its_sign": true, "lowest_hydroxyls_beside_two_trapped_electrons_at_charge_−1,_from_405_starts": [{"hydrogen_is": "a hydroxyl", "hydrogen": [{"nearest_O_Å": 1.002, "next_O_Å": 1.67, "between_those_O_Å": 2.67, "nearest_O's_metals": "Zn at 2.01 Å (3 O), Zn at 2.05 Å (4 O), Zn at 2.05 Å (4 O)", "Bader_charge_e": 0.61}], "trapped_electrons": {"of_the_highest_filled_level": "Zn with 3 O has 14% (and gains 0.40 e), Zn with 3 O has 13% (and gains 0.49 e), Zn with 3 O has 9% (and gains 0.26 e)", "closest_of_those_metals": "Zn–Zn at 2.35 Å, against 2.99 in the perfect film"}, "H's_wavenumbers_cm⁻¹": [2963, 1160, 1077], "film's_change": {"furthest_move": "O by 1.75 Å", "move_over_0.5_Å": "3 O and 5 Zn", "bonds_broken": "7 Zn–O", "bonds_made": "6 Zn–O"}, "atoms_within_3.5_Å_xyz": "H 0.00 0.00 0.00; O -0.61 0.07 -0.79; O 0.86 -0.15 1.43; Zn -1.08 -0.39 2.09; Zn 0.60 -0.18 -2.37; Zn -1.71 1.75 -0.34; Zn -1.99 -1.45 -0.71; O -1.32 1.60 1.63; Zn 2.71 0.46 0.77; Zn 1.52 -2.10 1.37; Zn 0.50 2.03 2.06; Zn 1.04 2.75 -1.04; O -2.81 -1.00 1.02; O 1.80 2.55 0.72; O 0.94 1.73 -2.76", "formation_energy_eV": {"r²SCAN": 0.07, "HSE06": -0.17, "DD-PBE0": -0.5, "HISS": -0.52, "HSE06, relaxed": -0.21}, "notes": ["Here, in r²SCAN, the highest filled level lies over the conduction edge or within 0.3 eV of it, so in a larger cell the band may take its electrons.", "The film doesn't go back once this form is undone, but in r²SCAN stays 0.64 eV over where it began, which could hide a gain of its own."]}, {"hydrogen_is": "a hydroxyl", "hydrogen": [{"nearest_O_Å": 0.972, "next_O_Å": 1.93, "between_those_O_Å": 2.9, "nearest_O's_metals": "Zn at 1.96 Å (4 O), Zn at 2.04 Å (5 O), Zn at 2.10 Å (6 O)", "Bader_charge_e": 0.58}], "trapped_electrons": {"of_the_highest_filled_level": "Zn with 3 O has 14% (and gains 0.44 e), Zn with 3 O has 13% (and gains 0.41 e), Zn with 3 O has 11% (and gains 0.32 e)", "closest_of_those_metals": "Zn–Zn at 2.51 Å, against 3.25 in the perfect film"}, "H's_wavenumbers_cm⁻¹": [3560, 891, 870], "film's_change": {"furthest_move": "O by 3.31 Å", "move_over_0.5_Å": "4 O, 8 Zn and 1 In", "bonds_broken": "1 In–O and 12 Zn–O", "bonds_made": "10 Zn–O"}, "atoms_within_3.5_Å_xyz": "H 0.00 0.00 0.00; O -0.65 0.10 -0.72; O 1.14 -0.32 1.53; Zn -0.63 -1.54 1.84; Zn -0.11 -0.77 -2.39; Zn -2.54 -0.30 -0.07; Zn -1.06 2.16 -0.89; Zn 1.51 1.65 1.34; O -0.24 2.40 1.09; O -2.05 -0.34 1.86; O 1.48 -1.70 -1.68; In 1.85 -2.25 0.38; O -0.09 -3.09 0.89; O -2.81 1.73 0.05; In -1.99 1.78 2.16; O 0.37 2.75 -2.08", "formation_energy_eV": {"r²SCAN": 0.39, "HSE06": 0.12, "DD-PBE0": -0.21, "HISS": -0.31, "HSE06, relaxed": 0.08}, "notes": ["Here, in r²SCAN, the highest filled level lies over the conduction edge or within 0.3 eV of it, so in a larger cell the band may take its electrons.", "The film doesn't go back once this form is undone, but in r²SCAN stays 1.60 eV over where it began, which could hide a gain of its own."]}], "that_level_with_the_lower_of_H⁻_and_a_hydroxyl_beside_two_trapped_electrons_eV": {"r²SCAN": 0.68, "HSE06": 0.49, "DD-PBE0": 0.17, "HISS": 0.2, "HSE06, relaxed": 0.46}, "methods_agree_on_that_one's_sign": true, "note_on_it": "In r²SCAN it rests on a shallow trap, whose electrons the band may take in a larger cell.", "notes": ["The defect was undone at 81 minima of charge +1, and the film gained under 0.05 eV at each, in r²SCAN."], "run_times": ["rough r²SCAN relaxations of a search, in our DFT code, 173 runs (150 to 151 atoms): 36 to 1,836 s each on 4 vCPUs (AMD EPYC, Intel Xeon).", "r²SCAN single points at the search's sites, with the search for lower states, in our DFT code, 4 runs (151 atoms): 448 to 3,417 s each on 8 vCPUs (AMD EPYC, Intel Xeon).", "r²SCAN single points at the search's sites, with the search for lower states, in our DFT code, 2 runs (151 atoms): 9 to 13 s each on one H100.", "rough r²SCAN relaxations of a search, in our DFT code (151 atoms): 67 s on 8 vCPUs (Intel Xeon).", "r²SCAN relaxation and single point, in our DFT code, 14 runs (150 to 151 atoms): 139 to 573 s each on 8 vCPUs (AMD EPYC, Intel Xeon).", "single points in HSE06, DD-PBE0, HISS, with the search for lower states, in our DFT code (151 atoms): 560 s on 16 vCPUs (AMD EPYC).", "HSE06 relaxation and single point, in our DFT code (151 atoms): 343 s on 16 vCPUs (AMD EPYC).", "single points in HSE06, DD-PBE0, HISS, with the search for lower states, in our DFT code, 34 runs (150 to 151 atoms): 35 to 69 s each on one H100.", "HSE06 relaxation and single point, in our DFT code, 12 runs (150 to 151 atoms): 20 to 31 s each on one H100.", "single points in r²SCAN, HSE06, DD-PBE0, HISS, with the search for lower states, in our DFT code (150 atoms): 119 s on one H100.", "single points in HSE06, with the search for lower states, in our DFT code (150 atoms): 34 s on one H100.", "the whole cell's rough r²SCAN force constants, by finite differences, in our DFT code, 28 runs (151 atoms): 101 to 153 s each on one H100.", "r²SCAN saddle search and single point, in our DFT code, 20 runs (151 atoms): 152 to 523 s each on 8 vCPUs (AMD EPYC, Intel Xeon).", "HSE06 saddle search and single point, in our DFT code, 20 runs (151 atoms): 22 to 66 s each on one H100.", "the molecule H₂ in each method, in our DFT code (2 atoms): 64 s on one H200.", "r²SCAN relaxation and single point, in our DFT code, 3 runs (150 to 151 atoms): 13 to 15 s each on one H100.", "r²SCAN force constants by finite differences, in our DFT code, 11 runs (151 atoms): 228 to 955 s each on 8 vCPUs (AMD EPYC, Intel Xeon).", "r²SCAN force constants by finite differences, in our DFT code (151 atoms): 19 s on one H100."]}